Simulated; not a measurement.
{"material": "amorphous B₅₇N₄₃ at 2.684 g/cm³", "family": "covalent amorphous films", "design": {"base": "B", "second": "N", "second_percent": 43, "third": null, "third_percent": 0, "fourth": null, "fourth_percent": 0, "packing": 78}, "nominal_atomic_percent": {"B": 57.0, "N": 43.0}, "method": "One cell of this glass, which learned potentials quenched from the melt and DFT then relaxed. One cell's values scatter about the glass's. Springs hindered gas molecules from forming while it was hot, and where there is Si they also hinder any O from bonding to C or H. The density is an input. So fast a quench leaves far more dangling bonds than a real film has, and the composition may really crystallise or unmix. VASP then calculated the cells in r²SCAN+rVV10 at one k-point, without spin. A cell counts as relaxed if no force is over 0.15 eV/Å. A learned potential proposes how the ions follow a strain or a field, and directions in which it slides are pinned. That can leave one cell's modulus a fifth too high. The moduli are Voigt's averages, an upper bound. Neighbours are counted within 0.4 Å of the sum of their covalent radii but not across four-membered rings, and their means are over the atoms other than hydrogen. The mean bond length averages each kind of bond's median, and leaves out bonds to hydrogen. The formation energy is from the elements' crystals and molecules, whose runs had their own cutoff and k-meshes, with no correction. The electrons' responses are plain r²SCAN's. The spectrum is of independent electrons on a finer mesh, with the empty bands raised by HSE06's shift. The index is at 633 nm, from ε∞ in a finite field, with that spectrum's dispersion. A defect's absorption can pull a cell's index below √ε∞.", "check_against_measurements": {"summary": "Against measurements on deposited films, at their measured densities, this method's mean error, and its root-mean-square error in a change, were: Young's modulus 15% high and 31% (9 cases, and 4 with no value); index 31% high and 76% (10 cases, and 7 with no value); dielectric constant κ 4% low and 23% (13 cases, and 1 with no value). Over amorphous materials of all sorts, they were 1% high and 2% for 50 bond lengths, and 1% high and 13% for 53 coordination numbers. The index did no better than predicting no change. No formation energy or thermal conductivity was compared.", "properties": {"Young's modulus": {"bar": "missed, with an error in a change of 31%, against a bar of 22% and 143% for predicting no change", "least_change_taken_as_resolved": "37%"}, "dielectric constant κ": {"bar": "missed, with an error in a change of 23%, against a bar of 15% and 40% for predicting no change", "least_change_taken_as_resolved": "27%"}, "mean bond length": {"bar": "missed, with an error in a change of 2.7% among films, against a bar of 2% and 22% for predicting no change", "least_change_taken_as_resolved": "4%"}, "mean coordination number": {"bar": "missed, with an error in a change of 13% (15% among films), against a bar of 10% and 69% for predicting no change", "least_change_taken_as_resolved": "17%"}}, "failed": {"refractive index": "an error in a change of 76%, against a bar of 3.5% and 18% for predicting no change"}}, "atoms_in_the_cell": {"B": 57, "N": 43}, "density_g_per_cm3": 2.684, "youngs_modulus_gpa": 382.325, "mean_coordination": 3.54, "mean_bond_length_angstrom": 1.555, "formation_energy_ev_per_atom": -0.743, "pressure_gpa": -0.898, "bulk_modulus_gpa": 234.361, "shear_modulus_gpa": 155.656, "failures": [], "structure_from_the_learned_potential": {"cubic_cell_side_angstrom": 9.101, "positions_angstrom": {"B": [[6.324, 5.48, 4.557], [5.048, 6.069, 7.52], [6.483, 7.188, 4.524], [6.349, 7.814, 1.886], [7.785, 1.272, 2.028], [2.481, 8.906, 2.442], [1.642, 1.97, 3.14], [3.866, 3.787, 0.854], [5.205, 4.161, 1.828], [6.513, 0.327, 1.151], [7.801, 3.856, 8.022], [0.416, 4.326, 2.593], [1.84, 8.219, 0.043], [4.424, 1.597, 2.6], [8.706, 6.639, 2.242], [7.749, 1.454, 3.839], [2.441, 5.671, 8.455], [8.564, 8.663, 8.384], [8.924, 2.829, 8.685], [7.195, 2.627, 5.857], [1.26, 7.993, 6.508], [3.886, 0.625, 0.278], [2.078, 6.034, 1.566], [0.621, 5.431, 6.712], [6.59, 1.239, 7.721], [3.207, 2.929, 8.822], [7.249, 5.029, 5.879], [7.105, 6.146, 0.213], [6.252, 0.519, 3.823], [4.596, 1.553, 5.26], [0.786, 2.97, 7.288], [0.915, 1.201, 5.424], [0.541, 8.716, 3.985], [5.924, 8.157, 8.552], [8.052, 7.291, 6.352], [3.063, 8.907, 4.879], [3.751, 8.333, 7.169], [2.082, 0.953, 7.656], [7.39, 0.298, 5.331], [9.051, 2.294, 1.145], [0.17, 5.405, 0.111], [4.463, 5.709, 2.322], [3.552, 4.489, 8.235], [3.044, 6.118, 5.921], [7.211, 4.068, 3.791], [0.797, 6.256, 4.467], [5.393, 4.68, 3.481], [2.544, 2.971, 1.611], [1.129, 3.639, 4.974], [7.557, 3.125, 1.758], [5.371, 2.501, 0.457], [4.6, 7.879, 3.035], [4.563, 4.153, 4.883], [0.192, 0.498, 1.539], [2.571, 5.111, 3.842], [3.818, 7.617, 0.677], [5.409, 3.368, 7.101]], "N": [[1.092, 4.815, 3.959], [0.638, 5.651, 1.55], [2.91, 8.796, 1.062], [7.111, 1.313, 6.398], [1.035, 5.609, 8.144], [0.881, 4.004, 6.321], [0.435, 8.714, 0.362], [6.236, 3.378, 1.271], [1.088, 1.606, 6.88], [5.067, 1.366, 3.818], [3.064, 2.071, 2.559], [5.002, 1.202, 1.203], [4.754, 2.925, 5.758], [7.074, 7.937, 5.557], [2.994, 1.556, 8.576], [1.398, 2.329, 4.54], [2.233, 8.536, 7.6], [5.68, 2.26, 8.123], [3.363, 8.433, 3.501], [7.071, 3.827, 6.73], [1.168, 0.385, 2.739], [4.491, 8.539, 8.547], [2.591, 6.755, 0.366], [7.905, 5.048, 8.874], [7.421, 2.8, 4.486], [8.733, 0.622, 4.685], [1.605, 8.871, 5.179], [8.964, 8.099, 7.127], [1.543, 6.533, 5.834], [8.331, 5.894, 6.263], [8.08, 4.167, 2.629], [7.467, 6.841, 1.509], [4.796, 7.127, 1.76], [4.016, 0.274, 5.873], [4.816, 4.645, 7.572], [7.017, 0.072, 8.621], [3.988, 6.851, 6.797], [2.988, 5.634, 2.595], [5.993, 8.138, 3.452], [0.19, 7.201, 3.565], [1.076, 3.001, 2.047], [6.081, 6.721, 8.401], [3.364, 5.025, 5.056]]}}, "structure_relaxed_by_dft": {"cubic_cell_side_angstrom": 9.101, "positions_angstrom": {"B": [[6.447, 5.479, 4.525], [5.076, 6.102, 7.459], [6.575, 7.182, 4.486], [6.318, 7.841, 1.862], [7.749, 1.309, 2.0], [2.498, 8.899, 2.427], [1.613, 1.924, 3.115], [3.823, 3.733, 0.878], [5.066, 4.282, 1.861], [6.503, 0.351, 1.145], [7.787, 3.862, 8.04], [0.394, 4.342, 2.604], [1.849, 8.226, 0.022], [4.396, 1.553, 2.584], [8.668, 6.638, 2.282], [7.718, 1.414, 3.862], [2.417, 5.667, 8.477], [8.545, 8.677, 8.358], [8.981, 2.836, 8.647], [7.192, 2.629, 5.873], [1.283, 7.953, 6.517], [3.913, 0.601, 0.25], [2.044, 6.058, 1.59], [0.714, 5.384, 6.716], [6.613, 1.269, 7.749], [3.319, 2.861, 8.816], [7.31, 5.016, 5.809], [7.107, 6.161, 0.203], [6.212, 0.492, 3.812], [4.594, 1.561, 5.26], [0.863, 2.921, 7.281], [0.94, 1.161, 5.401], [0.522, 8.648, 3.993], [5.942, 8.155, 8.506], [8.076, 7.276, 6.327], [3.058, 8.86, 4.845], [3.762, 8.326, 7.155], [2.125, 0.923, 7.597], [7.438, 0.283, 5.396], [8.968, 2.316, 1.154], [0.156, 5.395, 0.147], [4.441, 5.918, 2.463], [3.543, 4.491, 8.187], [3.067, 6.124, 5.903], [7.334, 4.089, 3.91], [0.569, 6.18, 4.642], [5.272, 4.947, 3.514], [2.496, 2.954, 1.58], [1.163, 3.597, 4.964], [7.451, 3.159, 1.836], [5.316, 2.528, 0.496], [4.602, 7.739, 3.072], [4.552, 4.134, 4.865], [0.215, 0.453, 1.53], [2.519, 5.142, 3.841], [3.827, 7.634, 0.644], [5.471, 3.405, 7.1]], "N": [[1.06, 4.783, 3.981], [0.611, 5.663, 1.574], [2.899, 8.803, 1.029], [7.11, 1.318, 6.42], [1.026, 5.564, 8.174], [0.976, 3.963, 6.326], [0.44, 8.759, 0.342], [6.12, 3.409, 1.407], [1.104, 1.563, 6.858], [5.045, 1.357, 3.802], [3.032, 2.033, 2.502], [5.012, 1.175, 1.189], [4.784, 2.937, 5.771], [7.072, 7.932, 5.587], [3.054, 1.533, 8.496], [1.411, 2.289, 4.51], [2.245, 8.514, 7.598], [5.771, 2.336, 8.18], [3.36, 8.407, 3.476], [7.065, 3.855, 6.725], [1.148, 0.36, 2.722], [4.513, 8.525, 8.518], [2.581, 6.747, 0.371], [7.899, 5.036, 8.902], [7.432, 2.778, 4.502], [8.729, 0.594, 4.689], [1.6, 8.818, 5.173], [8.96, 8.048, 7.148], [1.59, 6.507, 5.885], [8.499, 5.88, 6.042], [8.057, 4.186, 2.655], [7.451, 6.859, 1.496], [4.806, 7.203, 1.683], [3.994, 0.285, 5.845], [4.795, 4.669, 7.584], [7.025, 0.078, 8.611], [4.031, 6.862, 6.743], [2.935, 5.696, 2.605], [6.014, 8.121, 3.445], [0.116, 7.177, 3.601], [1.027, 2.99, 2.004], [6.117, 6.724, 8.341], [3.356, 5.016, 5.04]]}}, "run_times": ["melt and quenches on learned NEPs in LAMMPS, and an anneal on PET-MAD-S 1.6, 6 runs (100 atoms): 3,081 to 4,893 s each on 4 vCPUs (AMD EPYC, Intel Xeon).", "r²SCAN+rVV10 relaxation in VASP, 4 runs (100 atoms): 397 to 869 s each on 16 vCPUs (AMD EPYC, Intel Xeon).", "r²SCAN response to a field in VASP, 3 runs (100 atoms): 305 to 652 s each on 16 vCPUs (AMD EPYC, Intel Xeon).", "r²SCAN+rVV10 force constants in VASP, 2 runs (100 atoms): 678 to 828 s each on 16 vCPUs (AMD EPYC, Intel Xeon).", "r²SCAN+rVV10 elastic constants in VASP, 4 runs (100 atoms): 597 to 1,064 s each on 16 vCPUs (AMD EPYC, Intel Xeon).", "HSE06 levels in VASP, 3 runs (100 atoms): 60 to 88 s each on 16 vCPUs (AMD EPYC).", "r²SCAN optical spectrum in VASP, 3 runs (100 atoms): 262 to 373 s each on 16 vCPUs (AMD EPYC, Intel Xeon).", "r²SCAN+rVV10 force constants in VASP, with no result: 432 s on 16 vCPUs (AMD EPYC)."]}